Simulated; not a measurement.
{"material": "amorphous Si₆₃La₃₇ oxynitride with 30% N", "nominal_atomic_percent": {"La": 14.35, "N": 18.36, "O": 42.85, "Si": 24.44}, "how_its_cells_were_made": "The learned potential PET-MAD-S 1.6 cooled 6 melts of about 98 atoms (starting temperature 3900 to 4100 K) at 86 to 91 K/ps, with its pressure corrected to DFT's, to 45% of their starting temperature, and then to 300 K in a few ps. VASP, in r²SCAN+rVV10 without spin, then relaxed each glass's atoms and volume at 0 K. Springs kept the hot anions from pairing. So fast a quench leaves more disorder than a real glass has, and the composition may really crystallise or unmix.", "cell": "Number 4 of 6. One cell's values scatter about the glass's.", "atoms_in_the_cell": {"La": 14, "N": 18, "O": 42, "Si": 24}, "structure": {"method": "A learned potential's quench, last relaxed in r²SCAN+rVV10 by our DFT code.", "cubic_cell_side_angstrom": 11.157, "positions_angstrom": {"La": [[9.52, 5.03, 7.02], [6.89, 7.51, 4.24], [10.55, 0.7, 7.69], [10.8, 5.9, 10.47], [4.38, 10.59, 11.02], [2.41, 1.37, 5.13], [5.88, 1.72, 8.12], [5.43, 3.42, 1.35], [0.71, 2.26, 0.98], [9.49, 9.35, 1.18], [2.37, 5.84, 6.59], [2.53, 7.54, 2.59], [7.19, 6.31, 10.33], [7.46, 0.7, 4.28]], "N": [[1.12, 9.69, 1.13], [6.5, 10.87, 9.87], [1.08, 0.66, 3.07], [5.15, 5.8, 7.69], [10.75, 8.78, 10.19], [7.29, 6.25, 6.45], [9.58, 10.74, 3.58], [6.4, 8.08, 8.8], [1.75, 6.66, 0.44], [2.02, 8.32, 6.4], [3.91, 10.23, 5.52], [1.89, 3.9, 10.67], [8.28, 9.19, 5.53], [1.08, 0.08, 9.85], [3.59, 6.15, 9.99], [0.97, 3.72, 3.0], [6.4, 10.8, 6.86], [8.62, 9.75, 8.42]], "O": [[0.09, 6.59, 6.35], [2.51, 5.79, 4.15], [3.76, 0.97, 9.19], [10.18, 3.16, 10.82], [9.01, 6.42, 0.81], [5.29, 4.66, 5.24], [5.52, 8.21, 6.27], [7.41, 4.42, 0.83], [7.76, 2.1, 9.97], [8.57, 0.26, 0.61], [0.76, 4.82, 8.36], [8.64, 4.7, 9.43], [7.4, 5.75, 2.99], [5.81, 10.39, 3.57], [11.0, 8.77, 4.8], [4.52, 8.11, 3.71], [3.68, 4.98, 1.4], [8.68, 0.54, 6.43], [3.67, 3.3, 3.64], [2.05, 3.7, 5.54], [9.98, 2.13, 3.37], [1.52, 2.22, 8.39], [0.11, 0.96, 5.44], [2.05, 11.12, 7.31], [7.77, 8.66, 10.87], [6.01, 1.25, 0.69], [9.69, 4.46, 2.34], [4.04, 9.6, 7.9], [5.41, 4.14, 9.95], [9.65, 2.71, 8.24], [6.18, 2.66, 3.62], [3.99, 8.28, 0.61], [8.95, 8.21, 3.19], [4.7, 2.09, 5.8], [10.08, 4.21, 5.0], [9.48, 7.03, 8.73], [3.13, 10.06, 2.93], [6.9, 3.56, 7.07], [2.33, 8.84, 9.89], [10.82, 9.06, 7.42], [3.28, 4.08, 8.3], [2.82, 0.75, 1.1]], "Si": [[2.23, 4.2, 3.97], [2.72, 5.24, 0.15], [4.44, 5.04, 9.04], [10.5, 3.71, 3.55], [9.48, 9.24, 4.35], [2.21, 0.76, 8.84], [9.91, 8.6, 8.74], [1.96, 10.86, 2.03], [0.99, 9.68, 10.55], [1.8, 3.74, 8.99], [2.96, 7.58, 10.71], [4.4, 9.71, 3.93], [8.02, 10.23, 6.83], [9.04, 3.14, 9.69], [10.76, 0.74, 3.88], [0.37, 8.17, 6.23], [5.15, 9.77, 6.69], [5.02, 3.16, 4.63], [8.39, 5.27, 1.84], [7.31, 0.79, 10.95], [6.19, 7.21, 7.41], [7.26, 9.38, 9.48], [6.22, 4.92, 6.58], [2.8, 9.7, 6.81]]}}, "density": {"method": "The volume that VASP's r²SCAN+rVV10 gave after the learned potential's quench.", "known_error": "It was 4% from the measured density (root mean square) in 45 oxide glasses and dense films.", "g_per_cm3": 4.24}, "thermal_conductivity": {"method": "Calculated by the harmonic theory of Allen and Feldman, in r²SCAN+rVV10 without spin, by our plane-wave PAW DFT code. That relaxed the cell's atoms again at its volume, to 0.003 eV/Å, and found its force constants by perturbation theory, at 500 eV and Γ. They were interpolated to 4×4×4 wavevectors, with the long-ranged forces of the Born charges. A mode's diffusivity sums its couplings to the others by the heat flux, and we gave that sum's delta function a Gaussian's standard deviation of 1.4 meV, which is four spacings of the lower half of the modes. The modes have Bose–Einstein statistics, and the structure is frozen at every temperature. Anharmonicity, the long free paths of sound waves, any electrons' heat and a film's interfaces are left out.", "known_error": "It usually reads low, and it failed its check on films. For about 55 bulk oxide glasses at room temperature, it gave a median 0.8 of the measured value, and 0.65 to 1.1 for eight in ten. About a quarter of those were measured as diffusivities, which we multiplied by our own heat capacities. For 19 oxide and nitride films the median was 0.8 too, but that range was 0.5 to 1.6, and it predicted the changes between one laboratory's films no better than assuming none. In–Zn and In–Ga–Zn oxides read 0.45 to 0.75, and no oxide of Hf or Zr could be checked. Other temperatures are nearly unchecked, and the cold values can be much lower still, as Si₃N₄'s was at 100 K.", "at_300_k_w_per_m_k": 0.651, "along_x_y_and_z_at_300_k_w_per_m_k": [0.63, 0.702, 0.621], "by_temperature_w_per_m_k": {"100 K": 0.344, "150 K": 0.46, "200 K": 0.544, "250 K": 0.605, "300 K": 0.651, "400 K": 0.714, "500 K": 0.752, "600 K": 0.777}}, "dielectric_response": {"method": "Perturbation theory in r²SCAN+rVV10 by our DFT code, on a shifted 2×2×2 mesh, with the ions' part from the harmonic modes at Γ. One soft mode can dominate that part in a cell.", "known_error": "These weren't themselves checked against measurements. In 356 oxide cells both constants were a median 2% above those of a method in VASP, whose static constant erred by about 25% against measured oxides. That one was 1.6 to 1.8 times too high for five of nine films with much La or Zr, and only 0.4 to 0.6 of the four highest measured constants, those of Nb₂O₅, SrTa₂O₆, LaLuO₃ and a bismuth borate.", "electronic_dielectric_constant": 3.5, "static_dielectric_constant": 13.6, "mean_born_charges_e": {"La": 4.06, "N": -2.43, "O": -2.09, "Si": 3.11}}, "run_times": ["r²SCAN+rVV10 relaxation, perturbation theory with a field and Allen–Feldman sums in our DFT code (98 atoms): 557 s on 16 vCPUs (AMD EPYC)."]}